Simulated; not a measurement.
{"formula": "Cs3As5O9", "space_group": "P31m", "property": "surface energy and band edges", "of": {"face": "(1 0 -1 1)", "terminations": ["O, with Cs at 0.34 Å and As at 0.98 Å beneath it as cut", "As, with O at 0.28 Å and Cs at 0.63 Å beneath it as cut"]}, "method": {"name": "r²SCAN on a slab", "program": "dft"}, "notes": ["The cut breaks 10.9 Cs–O (3.04 to 3.39 Å), 3.6 Cs–As (3.94 Å) and 1.2 As–O (1.86 Å) bonds per nm², for the two new faces together.", "The slab's two sides differ, so its energy and stress are their means, and any pair of numbers is in the order of the terminations.", "The slab is bare and stoichiometric. A learned potential (PET-OMat) chose its cut.", "The remaining notes are on the crystal's structure and ground state.", "The gap in r²SCAN is typically 20 to 30% too narrow, by our tests."], "caution": "Some of these results are doubtful; see the notes after them.", "values": {"mean_surface_energy_J_per_m2": null, "ionisation_energy_eV": null, "electron_affinity_eV": null}, "structure": {"cell": {"a": 8.586, "c": 6.039}, "sites": [["Cs", "3c", 0.3703, 0, 0], ["As", "2b", "1/3", "2/3", 0.473], ["As", "3c", 0.7385, 0, 0.5046], ["O", "3c", 0.6822, 0, 0.2386], ["O", "6d", 0.1839, 0.7123, 0.629]], "relaxed_in": "r²SCAN", "starting_structure": "a measured one from the Crystallography Open Database", "slab": {"atoms": 85, "thickness_A": 23.4, "surface_cell": {"a": 8.59, "b": 10.5, "gamma": 65.9}}}, "ground_state": {"method": "r²SCAN", "program": "dft", "energy_above_hull_meV_per_atom": 0, "magnetic_order": "none"}, "notes_on_the_results": {"notes": ["Those differ slightly, which adds to the error of any difference between the runs, and can by itself fail a check.", "As cut, the slab has an electric field inside, from a polar cut or from charge that passes between its sides, and it wasn't relaxed. Another termination of this face needn't have one. Such a field tilts a slab's levels, and makes its energy depend on its thickness. So its figures are unreliable, and none is given as a value."], "on_the_method": {"known_error": "None applies, since it gives no value."}}, "run_times": {"this_property": ["The learned potential PET-OMat, first guess at the structure, which DFT may not use (17 atoms): 13 s on 4 vCPUs (AMD EPYC).", "The learned potential PET-OMat, screening and relaxations of candidate slabs, 5 runs (at most 128 atoms): from 2.2 min (1 face) to 12 min (13 faces) on 16 vCPUs, summing to 31 min.", "r²SCAN single point, 15 runs: from 15 s (34 atoms, 24 k-points) to 11 min (170 atoms, 20 k-points, cell with vacuum) on 16 vCPUs (AMD EPYC), summing to 40 min.", "r²SCAN single point, 6 runs: from 20 s (17 atoms, 36 k-points) to 39 s (34 atoms, 16 k-points) on 4 vCPUs (AMD EPYC), summing to 2.8 min.", "r²SCAN relaxation in a fixed cell, 3 runs (cell with vacuum): from 71 s (51 atoms, 6 k-points, 9 steps) to 84 s (85 atoms, 6 k-points, 9 steps) on 16 vCPUs (AMD EPYC), summing to 3.9 min.", "r²SCAN single point (102 atoms, 6 k-points, cell with vacuum): 6.6 min on 16 vCPUs (AMD EPYC).", "r²SCAN single point (102 atoms, 28 k-points, cell with vacuum): 13 min on 32 vCPUs (AMD EPYC).", "r²SCAN single point with band energies (85 atoms, 8 k-points, bands at 14 k-points, cell with vacuum): 2.2 min on 16 vCPUs (AMD EPYC).", "r²SCAN single point with band energies, 2 runs (17 atoms, bands at 1 k-point): 10 s (12 k-points) and 11 s (24 k-points) on 4 vCPUs (AMD EPYC).", "HSE06 single point with band energies (17 atoms, 12 k-points, bands at 1 k-point): 13 s on 16 vCPUs (AMD EPYC).", "HSE06 single point (51 atoms, 2 k-points, cell with vacuum): 45 s on 16 vCPUs (AMD EPYC).", "Together these used 30 vCPU-hours.", "These runs were for 6 cuts of its faces together."]}}